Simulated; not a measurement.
{"formula": "ZrCoSb", "space_group": "F-43m", "property": "sound speeds, the Debye temperature, and rough estimates of the thermal conductivity", "method": {"name": "Christoffel's equation for sound, starting from the crystal as relaxed in r²SCAN", "program": "dft", "run_in": "r²SCAN", "by_quantity": ["Debye temperature, longitudinal speed of sound, transverse speed of sound: r²SCAN, from the elastic constants"], "in_general": "The elastic constants, from strained cells in the ground state's own method, give the speeds and the Debye temperature. Cahill's model gives the conductivity of a glass, and Slack's formula a rough one for the crystal, with no scattering calculated and the anharmonicity guessed from Poisson's ratio. In our test on 51 measured crystals, with r²SCAN's elastic constants, Slack's was typically off by a factor of 2.6, either way. The ground state's own program gives the stresses. Our own scripts fit the elastic constants to them, and apply the published formulas."}, "values": {"longitudinal_sound_speed_of_a_polycrystal_in_km/s": 5.68, "shear_sound_speed_of_a_polycrystal_in_km/s": 3.26, "Debye_mean_of_the_sound_speeds_in_km/s": 3.61, "highest_sound_speed_in_any_direction_in_km/s": 6.02, "lowest_sound_speed_in_any_direction_in_km/s": 3.0, "acoustic_impedance_of_a_polycrystal_in_MRayl": 46.0, "Debye_temperature_from_the_elastic_constants_in_K": 406, "least_lattice_thermal_conductivity_at_300_K_by_Cahill's_model_in_W/(m_K)": 0.86, "lattice_thermal_conductivity_at_300_K_by_Slack's_formula_in_W/(m_K)": 35.6}, "structure": {"cell": {"a": 6.065}, "sites": [["Zr", "4a", 0, 0, 0], ["Co", "4c", 0.25, 0.25, 0.25], ["Sb", "4b", 0.5, 0.5, 0.5]], "relaxed_in": "r²SCAN", "starting_structure": "a calculated one from the Open Quantum Materials Database"}, "notes_on_the_results": {"notes": ["Sound, from the elastic constants by the DFT code's r²SCAN: in a polycrystal 5.68 km/s lengthwise and 3.26 in shear, from a bulk modulus of 146 GPa, a shear modulus of 86.1 GPa and a density of 8.09 g/cm³. Its acoustic impedance is 46.0 MRayl.", "The three waves' speeds in km/s are 6.02, 3.00 and 3.00 along a. Over all directions they range from 3.00 to 6.02.", "Debye temperature: 406 K, from a mean speed of 3.61 km/s, which is over the single crystal's directions and weights the slowest waves most.", "Cahill's model gives 0.86 W/(m K) at 300 K for the conductivity that its lattice would have as a glass, which is roughly the least that it could have.", "Slack's formula gives 36 W/(m K) at 300 K, for 3 atoms in the primitive cell and a Grüneisen parameter of 1.52, which is only guessed from Poisson's ratio, 0.25. No scattering of phonons was calculated."]}, "run_times": {"this_calculation": ["r²SCAN relaxation in a fixed cell for the elastic constants, 2 runs (3 atoms, 7×7×7 k-mesh, 3 steps): 11 s each on 4 vCPUs (Intel Xeon)."]}}